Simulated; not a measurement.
{"formula": "KMoO2F3", "space_group": "Imma", "property": "electric field gradients and quadrupole couplings", "method": {"name": "r²SCAN", "program": "dft", "known_error": "In our tests on 74 crystals, 83 quadrupole couplings of various elements lay typically 10% from the measured ones, and within 25% four times in five, though small ones can be far off."}, "notes": ["The gradients are for atoms at rest. Vzz is the tensor's principal value of largest size. A coupling is the size of eQVzz/h, for the isotope's tabulated quadrupole moment Q (Stone, IAEA, INDC(NDS)-0833, 2021). A site's number counts its element's sites in the structure's order.", "The remaining notes are on the crystal's structure and ground state.", "In a wide-gap oxide of Ti, V, Nb, Ta, Mo or W, the gap in r²SCAN is typically 0 to 15% below the measured edge of absorption, by our tests."], "caution": "Some of these results are doubtful; see the notes after them.", "structure": {"cell": {"a": 5.471, "b": 6.308, "c": 12.942}, "sites": [["K", "4e", 0, 0.25, 0.6389], ["Mo", "4e", 0, 0.25, 0.1231], ["O", "8i", 0.2587, 0.25, 0.459], ["F", "4c", 0.25, 0.25, 0.25], ["F", "8h", 0, 0.0438, 0.8396]], "relaxed_in": "r²SCAN", "starting_structure": "a calculated one from the Open Quantum Materials Database"}, "values": {"sites": {"K": {"Vzz_1e21_V_per_m2": 2.02, "asymmetry": 0.82, "Vzz_axis": "along b", "isotope": "39K", "quadrupole_coupling_size_MHz": 2.95, "highest_NQR_line_MHz": 1.63}, "Mo": {"Vzz_1e21_V_per_m2": -6.85, "asymmetry": 0.53, "isotope": "95Mo", "quadrupole_coupling_size_MHz": 3.64, "highest_NQR_line_MHz": 1.04}, "O": {"Vzz_1e21_V_per_m2": 6.01, "asymmetry": 0.09, "isotope": "17O", "quadrupole_coupling_size_MHz": 3.72, "highest_NQR_line_MHz": 1.11}, "F1": {"Vzz_1e21_V_per_m2": 9.97, "asymmetry": 0.07}, "F2": {"Vzz_1e21_V_per_m2": 8.81, "asymmetry": 0.05}}}, "ground_state": {"method": "r²SCAN", "program": "dft", "energy_above_hull_meV_per_atom": 0, "magnetic_order": "none"}, "notes_on_the_results": {"notes": ["Where the asymmetry is near 1, Vzz's sign and axis say little."]}, "run_times": {"this_property": ["r²SCAN single point with electric field gradients (14 atoms, 160 k-points): 10 s on 4 vCPUs (AMD EPYC)."]}}